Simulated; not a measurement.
{"formula": "AgSbO(SeO3)2", "space_group": "Cmcm", "property": "dielectric response", "method": {"name": "r²SCAN perturbation theory for the field, and r²SCAN+rVV10 finite displacements for the vibrations, at 0 K", "program": "dft", "known_error": "In our tests against measurements, in r²SCAN, electronic permittivities under 5, in transition metals' compounds, were typically 10% off (4 crystals), and static ones under 20 were 4% off (85, mostly measured at room temperature)."}, "notes": ["The indices and the reflectance, at normal incidence, hold well below the gap and above the vibrations, and the polarisability is by Clausius and Mossotti's relation. A single permittivity is a mean over directions, and the single index and the reflectance follow from the mean electronic permittivity. The principal indices are listed lowest first, and the birefringence is their spread.", "Tensors have x along a and y in the plane of a and b, and a Born tensor is that of the atom at its site's listed position, with a row for each direction of the field. An element's sites are numbered in the structure's order.", "The listed frequencies are harmonic, at Γ and transverse, with each degenerate set given once, and a negative one is imaginary. Stability away from Γ wasn't calculated.", "The values leave out spin–orbit coupling.", "The remaining notes are on the crystal's structure and ground state.", "r²SCAN+rVV10 puts Cu's and Ag's filled d levels too high, so such a compound's gap is typically 0.8 to 1.5 eV too narrow, and can close."], "caution": "Some of these results are doubtful; see the notes after them.", "structure": {"cell": {"a": 10.713, "b": 7.802, "c": 7.149}, "sites": [["Ag", "4a", 0, 0, 0], ["Sb", "4b", 0, 0.5, 0], ["Se", "8g", 0.2122, 0.2418, 0.25], ["O", "4c", 0, 0.5945, 0.25], ["O", "8g", 0.1516, 0.046, 0.25], ["O", "16h", 0.1305, 0.3252, 0.056]], "relaxed_in": "r²SCAN+rVV10", "starting_structure": "a guess, made by putting other elements into another crystal's structure, and relaxing or resizing it with learned potentials"}, "values": {"static_permittivity": 10.8, "electronic_permittivity": 4.03, "ionic_permittivity": 6.76, "refractive_index": 2.01, "principal_refractive_indices": [1.906, 2.031, 2.084], "birefringence": 0.178, "reflectance_below_the_gap": 0.112, "electronic_polarisability_Å3_per_formula_unit": 17.9, "static_permittivity_tensor": [[8.36, 0, 0], [0, 13.1, 0], [0, 0, 11.0]], "electronic_permittivity_tensor": [[3.63, 0, 0], [0, 4.12, 0], [0, 0, 4.34]], "born_charges_e": [{"site": "Ag", "mean": 1.28, "tensor": [[1.33, 0, 0], [0, 1.18, 0.6], [0, 0.3, 1.32]]}, {"site": "Sb", "mean": 5.38, "tensor": [[5.1, 0, 0], [0, 5.5, -0.52], [0, -1.26, 5.54]]}, {"site": "Se", "mean": 3.33, "tensor": [[2.31, -0.16, 0], [-0.18, 3.75, 0], [0, 0, 3.94]]}, {"site": "O1", "mean": -2.08, "tensor": [[-1.45, 0, 0], [0, -1.57, 0], [0, 0, -3.22]]}, {"site": "O2", "mean": -1.52, "tensor": [[-1.11, 0.1, 0], [-0.74, -2.5, 0], [0, 0, -0.96]]}, {"site": "O3", "mean": -2.05, "tensor": [[-1.84, 0.68, -0.35], [1.0, -1.9, 0.76], [-0.88, 0.83, -2.4]]}], "infrared_active_frequencies_cm-1": [31, 44, 58, 71, 81, 128, 147, 149, 164, 186, 190, 206, 210, 233, 290, 308, 323, 373, 406, 408, 409, 446, 462, 646, 719, 724, 795, 833, 857], "permittivity_that_each_adds": [0.05, 0.81, 0.3, 0.76, 0.09, 0.03, 0.04, 0.25, 0.0, 0.05, 0.12, 1.0, 0.25, 0.28, 0.61, 0.09, 0.0, 0.16, 0.05, 0.02, 0.43, 0.0, 0.27, 0.5, 0.1, 0.42, 0.05, 0.01, 0.04], "other_optical_frequencies_cm-1": [-26, 49, 63, 98, 100, 128, 139, 172, 180, 183, 188, 189, 206, 241, 242, 266, 323, 333, 346, 358, 390, 402, 407, 408, 429, 460, 604, 617, 651, 662, 778, 843, 856, 860], "highest_polar_longitudinal_frequency_cm-1": 879}, "ground_state": {"method": "r²SCAN+rVV10", "program": "dft", "energy_above_hull_meV_per_atom": 0, "magnetic_order": "none"}, "notes_on_the_results": {"notes": ["Light that passes straight through the layers has indices of 2.031 and 2.084, which differ by 0.053.", "For a field straight across the layers the static permittivity is 8.36. Of the 6.76 that the ions add to the mean permittivity, 1.00 comes from the vibration at 206 cm⁻¹ (kinetic energy 54% Sb and 41% O), 0.81 from that at 44 cm⁻¹ (81% Ag) and 0.76 from that at 71 cm⁻¹ (61% Ag, 18% O and 15% Se).", "The lowest optical vibration's kinetic energy is 97% O, and the highest one's 89% O and 11% Se.", "The lowest frequency is too near zero to tell whether the crystal would distort, since for such a vibration a real one under 32 cm⁻¹ can't be told from an imaginary one.", "By site, the lowest vibration's kinetic energy is 69% O3 and 28% O2.", "The structure's symmetry forbids piezoelectricity."]}, "run_times": {"this_property": ["r²SCAN+rVV10 finite-difference Γ-point phonons with their ground state (22 atoms, 48 k-points): 74 s on 16 vCPUs (AMD EPYC).", "r²SCAN DFPT permittivity and Born charges with their ground state (22 atoms, 48 k-points, further k-points of its own for the field's response): 31 s on 16 vCPUs (AMD EPYC).", "Together these used 28 vCPU-minutes."]}}